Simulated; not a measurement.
{"formula": "TiNiPt6", "space_group": "P4/mmm", "property": "altermagnetism and spin splitting", "method": {"name": "r²SCAN", "program": "dft", "known_error": "Its classing of a given order agreed with a second analysis for all 137 antiferromagnets in our tests, so it is as sure as the calculated order and structure."}, "notes": ["The values leave out spin–orbit coupling.", "The remaining notes are on the crystal's structure and ground state.", "A non-collinear magnetic order, of which none was calculated, may be lower.", "r²SCAN can give a metal moments that are too large, or that the real one lacks, and can choose the wrong order."], "structure": {"cell": {"a": 5.499, "c": 3.886}, "sites": [["Ti", "1a", 0, 0, 0], ["Ni", "1c", 0.5, 0.5, 0], ["Pt", "2f", 0, 0.5, 0], ["Pt", "4k", 0.249, 0.249, 0.5]], "relaxed_in": "r²SCAN", "starting_structure": "a calculated one from the Alexandria database"}, "values": {"is_altermagnet": false, "largest_spin_moment_within_a_sphere_μB": 1.09}, "ground_state": {"method": "r²SCAN", "program": "dft", "energy_above_hull_meV_per_atom": 0, "magnetic_order": "antiferromagnetic"}, "notes_on_the_results": {"notes": ["In the calculated order, spins are parallel out to 3.89 Å, and opposed in all of the Ni–Ni pairs at 5.50 Å and in all at 6.73 Å. The real crystal's pattern can be another.", "It isn't an altermagnet, since a translation takes one spin's atoms to the other's, which makes the two spins' bands the same at every k-point. None of the orders that were searched is one."]}}